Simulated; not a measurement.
{"formula": "K2Sn(NH2)6", "space_group": "R-3", "property": "point defect", "of": {"defect": "Sn vacancy"}, "method": {"name": "r²SCAN supercell at one k-point, searched from several starting structures in PBEsol, corrected for its size, and set against HSE06's band edges", "program": "VASP 6.6.1, with our DFT code for the band edges and the permittivity, and pydefect 0.10.1 for the correction"}, "notes": ["Charges from +2 to −4 were calculated, in a supercell of 84 atoms whose images lie 9.9 Å apart. There, at one mean-value k-point, away from Γ, VASP relaxed 42 defect structures with PBEsol, and then, with r²SCAN, the best at each charge that the defect held. A relaxation stops, often at its first step in the second functional, once it is predicted to gain under 4 meV more in the first or 8 meV in the second, and that gain is counted. One that runs out of steps may have up to 50 meV left. The size correction (after Kumagai and Oba) uses a static permittivity of 4.7 to 5.3 by axis.", "Only the nearest neighbours are listed, so longer bonds may be left out.", "The remaining notes are on the crystal's structure and ground state.", "The gap in r²SCAN is typically 20 to 30% too narrow, by our tests."], "caution": "Some of these results are doubtful; see the notes after them.", "values": {"stable_charges": null, "transition_levels": null, "formation_energy_with_fermi_level_at_valence_band_top_eV": null, "formation_energy_with_fermi_level_in_mid_gap_eV": null}, "structure": {"cell": {"a": 6.317, "c": 20.026}, "sites": [["K", "6c", 0, 0, 0.178], ["Sn", "3a", 0, 0, 0], ["N", "18f", 0.003, 0.2795, 0.0657], ["H", "18f", 0.0421, 0.7636, 0.2957], ["H", "18f", 0.0692, 0.5534, 0.2584]], "relaxed_in": "r²SCAN", "starting_structure": "a calculated one from the Materials Project"}, "ground_state": {"method": "r²SCAN", "program": "our DFT code", "energy_above_hull_meV_per_atom": 0, "magnetic_order": "none"}, "notes_on_the_results": {"notes": ["The band edges are HSE06's, by our DFT code, 3.8 eV apart. Aligned by the mean electrostatic potential, HSE06's valence-band top lies 0.60 eV below r²SCAN's, and its conduction-band bottom 0.27 eV above r²SCAN's, whose gap is 2.96 eV with the supercell's settings. These values leave out spin–orbit coupling, which hardly changes the ground state's gap. Unless it is said below, a deep level stays put while those edges move, so its depth changes by that edge's shift.", "The defect's levels aren't settled, since at a charge of +1 and −2 a run didn't finish or didn't settle, and at a charge of +2 the whole cell rearranged. Started from the same rearrangement, the perfect supercell gains nothing that matters in PBEsol, so the rearrangement is the defect's own, and reaches too far for this cell.", "The study goes on without counting those runs of the defect, so none of the numbers below is settled. That leaves no calculated state at a charge of +1, though one there may be stable. It may lie far lower, so any formation energy below may be far too high, and any charge beyond those that were calculated is a guess. As the Fermi level rises through the gap, the defect's charge goes from +2 to 0. (+2/0) isn't settled: at a charge of +1, a state that holds its electron may be missing. Whatever that state's energy, the charges +2 and 0 cross 0.74 eV above the valence-band top and 3.09 eV below the conduction-band bottom. The charge of 0 may not be stable at all, since the state at a charge of +1 may lie lower.", "At a charge of 0, one H atom nearby moves 3.0 Å, and then has 1 N at 1.02 Å, while 3 other H atoms move 1.6 to 2.8 Å, and two N have formed a bond of 1.23 Å. At a charge of +2, one H atom nearby moves 2.4 Å, into the empty site, and then has 1 N at 1.03 Å, while one other H atom moves 1.9 Å towards the site, and 6 atoms have between them formed 3 N–N bonds of 1.45 Å.", "Formation energy, not settled: 2.81 eV with the Fermi level in mid-gap (1.32 eV at the valence-band top and 2.81 eV at the conduction-band bottom), with a chemical potential, counted from the element at 0 K, of −0.04 eV for Sn, in equilibrium with solid K₆Sn₂₅ from the Materials Project, solid K(NH₃)₂NH₂ from the Materials Project and solid KSn from the Materials Project. By these energies the crystal can't form from H₂ and N₂ at 1000 K and 1 bar (−0.71 eV for H and −1.03 eV for N), so the growth that needs the least of those gases is taken, whether or not it is the best.", "At a charge of +2, +1, 0 and −2 at least one starting structure didn't settle, or rearranged the whole cell, and is left out. At a charge of −2 or above, the vacancy's holes can bond the anions around it in many ways. So further starting structures brought those anions together, or moved one towards the empty site. The most promising new structures, if any, were also relaxed in r²SCAN, and count where it finds them clearly lower. A still lower one isn't ruled out.", "These further numbers aren't settled. With a calculated band mass of 0.45 free-electron masses, a hydrogen-like model would bind the electron at a charge of +1 by roughly 1 eV, though it doesn't hold for so tight an orbit."], "on_the_method": {"known_error": "This sort of defect wasn't checked systematically, but donors' levels deeper than 0.1 eV were 0.4 eV from measured ones on average, and anion vacancies' 0.6 eV; formation energies were 0.5 eV off for Schottky and Frenkel pairs, nearly all in halides, and a like calculation of neutral oxygen vacancies was 0.8 eV off."}}, "run_times": {"this_property": ["Our DFT code, r²SCAN single point (21 atoms, 50 k-points): 6 s on 4 vCPUs (AMD EPYC).", "Our DFT code, HSE06 single point (21 atoms, 50 k-points): 31 s on 16 vCPUs (AMD EPYC).", "Our DFT code, r²SCAN single point with band energies (21 atoms, 98 k-points, bands at 4 k-points): 9 s on 4 vCPUs (AMD EPYC).", "Our DFT code, r²SCAN DFPT Γ-point phonons, permittivity and Born charges with their ground state (21 atoms, 81 k-points, further k-points of its own for the field's response): 32 s on 16 vCPUs (AMD EPYC).", "pydefect, finite-size charge corrections, 52 runs: 2 to 4 s each on 4 vCPUs, summing to 2.0 min.", "Its runs, timed or not, include those on the perfect crystal, and any on an element, but not those behind its hull of competing phases."]}}